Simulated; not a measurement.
{"formula": "WFeCo2", "space_group": "Fm-3m", "property": "relaxed structure and formation energy", "method": {"name": "r²SCAN", "program": "dft", "known_error": "On magnetic metals in our tests, it missed measured formation enthalpies by 0.08 eV per atom and volumes by 2% on average. Its competing phases and elements may have used any of our builds. Put on one zero, their energies agreed within 0.13 meV per atom in nine of ten, but about one magnetic run in fifty ended in another state."}, "notes": ["A learned potential took the relaxation's first steps, and DFT finished it. No distortion of lower symmetry was looked for, except any that an order of spins or orbitals brings, so the crystal may be unstable against one.", "The values with spin–orbit coupling rest on a further run, with no atom moved and the spins started along c. All the others leave it out.", "The hull is built from a list of measured and predicted phases of these elements, in the same method. Most of those were relaxed by a learned potential and then loosely by DFT, which in a few left the potential's cell as it was.", "In our tests the cohesive energies of 22 transition metals missed by 0.4 eV per atom on average, and a compound carries its elements' errors in proportion.", "The states at the Fermi level are averaged over about 0.1 eV.", "The formation energy is relative to bcc W, ferromagnetic bcc Fe and ferromagnetic fcc Co (lower in r²SCAN than its usual form).", "Our list of phases has no other structure of this formula, so none was compared.", "r²SCAN puts the magnetic metals Cr, Fe and Co too low in energy beside many of their compounds, so one that has been made can seem unstable, most of all where that element is among its competing phases. In our tests, the formation energies of CoSb, Co₂P, Zr₂Co, HfCo₂, FeGe, FeSi and Cr₃Si lay about 0.1 to 0.2 eV per atom above measured ones, but those of Pt's alloys with Cr or Fe (CrPt₃, FePt, FePt₃ and Fe₃Pt) lay about as far below.", "r²SCAN can give a metal moments that are too large, or that the real one lacks, and can choose the wrong order."], "caution": "Some of these results are doubtful; see the notes after them.", "values": {"formation_energy_eV_per_atom": 0.092, "energy_above_hull_meV_per_atom": 202, "cohesive_energy_eV_per_atom": 5.43, "band_gap_eV": 0.0, "states_at_fermi_level_per_eV_per_atom": 0.57, "unenhanced_sommerfeld_coefficient_mJ_per_K2_per_mol_of_atoms": 1.35, "density_g_per_cm3": 11.93, "volume_Å3_per_atom": 12.44, "magnetic_order": "ferromagnetic", "kind_of_order_is_decided_in_this_method": true, "net_moment_μB_per_formula_unit": 6.34, "formation_energy_with_spin_orbit_eV_per_atom": 0.102, "band_gap_with_spin_orbit_eV": 0.0, "states_at_fermi_level_with_spin_orbit_per_eV_per_atom": 0.6, "dimensions_of_bonding": 3, "is_polar": false, "nearest_neighbours_Å": {"Fe–Co": 2.53, "W–Co": 2.53}, "neighbours": {"W": "8 Co at 2.53 Å and 6 Fe at 2.92 Å", "Fe": "8 Co at 2.53 Å and 6 W at 2.92 Å", "Co": "4 Fe at 2.53 Å, 4 W at 2.53 Å and 6 Co at 2.92 Å"}, "lowest_mixture_of_other_formulas": [{"formula": "Fe3Co4", "space_group": "I4/mmm", "share_of_atoms": 0.583, "formation_energy_eV_per_atom": -0.189, "structure_is_from": "Alexandria"}, {"formula": "W", "share_of_atoms": 0.25}, {"formula": "Co", "share_of_atoms": 0.167}], "energy_above_that_mixture_meV_per_atom": 202}, "structure": {"cell": {"a": 5.839}, "sites": [["W", "4a", 0, 0, 0], ["Fe", "4b", 0.5, 0.5, 0.5], ["Co", "8c", 0.25, 0.25, 0.25]], "relaxed_in": "r²SCAN", "before_relaxation": {"source": "a calculated one from the Alexandria database", "space_group": "I4/mmm", "cell": {"a": 3.645, "c": 7.174}, "sites": [["W", "2a", 0, 0, 0], ["Fe", "2b", 0, 0, 0.5], ["Co", "4d", 0, 0.5, 0.25]]}}, "notes_on_the_results": {"notes": ["The crystal's relaxation moved far from the starting structure.", "The crystal's relaxation began in space group I4/mmm with 4 atoms in the primitive cell, and ended within 0.03 Å of the higher symmetry of space group Fm-3m."]}, "run_times": {"relaxation_and_ground_state": ["The learned potential PET-OMat, first guess at the structure, which DFT may not use (4 atoms): 13 s on 4 vCPUs (AMD EPYC).", "r²SCAN single point, 3 runs (4 atoms, spin-polarised): from 14 s (200 k-points) to 57 s (1,024 k-points, light settings) on 4 vCPUs (Intel Xeon), summing to 1.7 min.", "r²SCAN relaxation, 3 runs (4 atoms, spin-polarised): from 20 s (9×9×9 k-mesh, 6 steps) to 60 s (800 k-points, 10 steps) on 4 vCPUs (Intel Xeon), summing to 1.7 min.", "r²SCAN relaxation, 10 runs (spin-polarised): from 11 s (8 atoms, 400 k-points, 6 steps) to 2.2 min (8 atoms, 2,400 k-points, 6 steps) on 16 vCPUs (Intel Xeon), summing to 7.1 min.", "r²SCAN single point, 19 runs: from 7 s (4 atoms, 972 k-points, light settings) to 91 s (8 atoms, 512 k-points, spin-polarised, light settings) on 4 vCPUs (Intel Xeon), summing to 8.8 min.", "r²SCAN single point, 8 runs (spin-polarised): from 9 s (8 atoms, 500 k-points, light settings) to 80 s (16 atoms, 1,200 k-points) on 16 vCPUs (Intel Xeon), summing to 3.3 min.", "r²SCAN single point with band energies (4 atoms, 16×16×16 k-mesh, bands at 349 k-points, spin-polarised): 15 s on 16 vCPUs (Intel Xeon).", "r²SCAN single point with density of states (4 atoms, 14×14×14 k-mesh, spin-polarised): 29 s on 4 vCPUs (Intel Xeon).", "r²SCAN+SOC single point with density of states (4 atoms, 14×14×14 k-mesh): 45 s on 16 vCPUs (Intel Xeon).", "Together these used 3.9 vCPU-hours."]}}